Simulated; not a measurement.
{"formula": "KFeMo2O8", "space_group": "P-3m1", "property": "magnetic ground state among collinear orders", "method": {"name": "r²SCAN+U (U = 2.5 eV on Fe and 2.7 eV on Mo)", "program": "dft", "known_error": "On oxides and halides with a U in our tests, it told rightly whether a magnet has a net moment or is an antiferromagnet in 158 of 184, missed measured ordered moments by 0.3 μB on average, and gave an order to 10 of 11 that really have none. Its competing phases and elements may have used one too. Put on one zero, their energies agreed within 0.13 meV per atom in nine of ten, but about one magnetic run in fifty ended in another state."}, "notes": ["The moments are spins alone, and a site's is that within a sphere whose radius is about 0.4 of its atom's shortest bond.", "A label such as O2 counts that element's sites, in the structure's order.", "In our tests on oxides, the gap in r²SCAN with a U missed measured ones by 0.5 eV on average, and was about as often too wide as too narrow.", "The nearest spins form triangles, whose three spins can't all be opposed. So a non-collinear order, which this search leaves out, may be lower."], "caution": "Some of these results are doubtful; see the notes after them.", "structure": {"cell": {"a": 5.693, "c": 7.061}, "sites": [["K", "1a", 0, 0, 0], ["Fe", "1b", 0, 0, 0.5], ["Mo", "2d", "1/3", "2/3", 0.252], ["O", "2d", "1/3", "2/3", 0.0081], ["O", "6i", 0.162, 0.838, 0.331]], "relaxed_in": "r²SCAN+U (U = 2.5 eV on Fe and 2.7 eV on Mo)", "starting_structure": "a calculated one from the Materials Project"}, "values": {"magnetic_order": "antiferromagnetic", "kind_of_order_is_decided_in_this_method": true, "net_moment_μB_per_formula_unit": 0.0, "site_moments_μB": {"Fe": [4.05, -4.05], "O2": [0.06, -0.06]}, "list_of_orders": [{"order": "the ground state's order (spins opposed in 2/3 of the Fe–Fe pairs at 5.69 Å and all at 7.06 Å)", "energy_meV_per_magnetic_atom": -0.5}, {"order": "spins opposed in 2/3 of the Fe–Fe pairs at 5.69 Å and none at 7.06 Å", "energy_meV_per_magnetic_atom": -0.5}, {"order": "spins opposed in none of the Fe–Fe pairs at 5.69 Å and all at 7.06 Å", "energy_meV_per_magnetic_atom": -0.1}, {"order": "parallel spins", "energy_meV_per_magnetic_atom": 0}]}, "ground_state": {"method": "r²SCAN+U", "program": "dft", "energy_above_hull_meV_per_atom": 0}, "notes_on_the_results": {"notes": ["By their coarse meshes of k-points, the list's energies can be several meV off.", "The lowest orders that were compared lie within 1 meV per magnetic atom of each other, so in this method the crystal would order only below about 10 K, if at all, unless other pairs of spins couple more strongly.", "Spins are opposed in 2/3 of the Fe–Fe pairs at 5.69 Å and in all at 7.06 Å. The spins form alternating (011) layers, 4.0 Å apart.", "This is the lowest state found from five collinear starts. The list's distances and energies, per Fe, are from rougher runs with fewer k-points, on the structure relaxed from parallel spins. With the full k-points, and relaxed only where that promised a gain, this state lies 0.5 meV per Fe below parallel spins. Relaxing this order promised next to no gain, so its structure is the one to which the parallel start relaxed. The list leaves out the state without moments, which lies at +3049."]}}